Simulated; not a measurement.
{"formula": "RhPt2Ag", "space_group": "R-3m", "property": "magnetocrystalline anisotropy and orbital moments", "method": {"name": "r²SCAN with spin–orbit coupling, in the projected form, by second variation, summed by tetrahedra", "program": "dft", "known_error": "On 20 ferromagnetic metals in our tests, given their measured structures and orders, it had the measured easy direction for 16 and the anisotropy constant within a factor of two for 10, but another order can reverse its sign. r²SCAN has no unique form for spins that can tilt. On 60 random magnets with small cells, in the DFT code but with smearing, older PAW data and coarser k-meshes, the spin–orbit part in its multicollinear form, which we trust less, differed from the projected form's by a median of 21%, and had the other sign for 6. In the projected form, second variation came within 10% of self-consistent runs for 56 of the 58 of those that had both."}, "notes": ["The anisotropy field is 2K/M, the magnetic hardness is √(K/μ₀M²), and the bound on the energy product is for a coercivity as large as that field.", "With so heavy an element, second variation can be a third off a self-consistent result.", "The anisotropy is for 0 K, and includes the dipolar energy. We haven't tested the orbital moments against measurements.", "The remaining notes are on the crystal's structure and ground state.", "The magnetic orders were compared without spin–orbit coupling, which is strong on Rh, and can change which is lowest.", "r²SCAN can give a metal moments that are too large, or that the real one lacks, and can choose the wrong order."], "values": {"anisotropy_constant_MJ_per_m3": 6.12, "anisotropy_energy_meV_per_magnetic_atom": 2.3, "easy_axis": "c", "direction_is_clear_of_the_k_point_error": true, "anisotropy_field_T": 59, "magnetic_hardness_parameter": 10.69, "bound_on_the_energy_product_kJ_per_m3": 13, "spin_magnetisation_T": 0.26, "orbital_moments_μB": {"spins along c": {"Rh": 0.061, "Pt": 0.045}, "spins along a": {"Rh": 0.021, "Pt": 0.073}}}, "structure": {"cell": {"a": 2.76, "c": 27.851}, "sites": [["Rh", "3a", 0, 0, 0], ["Pt", "6c", 0, 0, 0.2531], ["Ag", "3b", 0, 0, 0.5]], "relaxed_in": "r²SCAN", "starting_structure": "a calculated one from the Alexandria database"}, "ground_state": {"method": "r²SCAN", "program": "dft", "energy_above_hull_meV_per_atom": 50, "magnetic_order": "ferromagnetic"}, "notes_on_the_results": {"notes": ["Spin–orbit coupling is added to the collinear state by second variation. In r²SCAN the spin moments within atomic spheres are Rh 0.91, Pt 0.25 μB.", "The easy axis is c. Spins at right angles to it, along a, cost 2.34 meV per magnetic atom more, so K = 6.12 MJ/m³, to within about 0.30 from the k-points and how they are summed.", "In meV per magnetic atom, the energy along a less that along c is made of +2.12 from spin–orbit coupling in second variation with smearing, +0.23 from removing the smearing and −0.01 from the dipolar fields between the atoms (without a sample's shape). Half the change in each element's spin–orbit energy is Rh −0.44, Pt +1.81, Ag +0.07. That splits what two elements cause together equally between them, and would add up to the first part if second order were exact.", "Orbital moments are means over a site's atoms, projected on orthogonalised (Löwdin) atomic orbitals, in second variation, and positive where parallel to the atom's spin.", "The dipolar part is summed over the spin density of the run without spin–orbit coupling. It leaves out each atom's field on itself, taking an atom to be all the points that lie nearest to it.", "In its projected form, r²SCAN sees the spin density only along the direction that is being tested, so a tilt of the spins away from that direction has no exchange field.", "The moments in this calculation differ from the ground state's by up to 0.25 μB, so it may be in another electronic state, with another anisotropy.", "The finest k-mesh has 18,225 points. The directions' energies are summed on it by tetrahedra, which have no smearing but converge more slowly with the k-mesh. The density, the spin and orbital moments and the elements' shares have a Gaussian smearing of 0.1 eV. The PAW data and the cutoff, of 627 eV, are the defaults of the DFT code.", "The remaining notes are on the crystal's structure and ground state.", "Spin–orbit coupling takes the ground state's largest spin moment from 0.72 to 0.43 μB."]}, "run_times": {"this_property": ["r²SCAN single point (4 atoms, 675 k-points, spin-polarised): 18 s on 4 vCPUs (Intel Xeon).", "NumPy and SciPy, dipolar sum over the spin density: 2 s on 4 vCPUs (Intel Xeon).", "r²SCAN single point with force-theorem magnetic anisotropy, continued from the converged state, 2 runs (4 atoms, 675 k-points, spin-polarised): 3.0 min (5,400-point k-mesh for the non-self-consistent bands) and 10 min (18,225-point k-mesh for the non-self-consistent bands) on 4 vCPUs (Intel Xeon).", "Together these used 54 vCPU-minutes."]}}